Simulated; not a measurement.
{"property": "migration barrier of a dopant or an impurity", "host": "AlN", "host_structure": "wurtzite", "guest": "Sn", "defect": "interstitial Sn", "charge": 4, "unpaired_electrons": 0, "choice_of_charge": "A rough first look in r²SCAN tried the charges +4, +2 and 0. This one was taken as the lowest of those over part of the gap. It needn't be the stable one at a given Fermi level.", "definition": "The highest point of the lowest path that was found on which the guest can travel without end in at least one direction, counted from the defect's lowest form (a form is a relaxed local minimum), at a fixed charge and spin. As for diffusion in equilibrium, the path needn't pass through that form, though a guest that starts there has to get out of it first. The guest may take a host atom's site while that atom stays beside it (within 3.3 Å for the lowest form, unless the path has a lower one, and about 4.7 Å on the way, or 0.3 Å more in the larger cell). It leaves out the energy to form the defect, and any trapping at others.", "method": "Plane-wave PAW DFT in our DFT code, on the host's r²SCAN lattice, with the supercell fixed and all atoms free. Forms were relaxed from many starts and joined by climbing-image elastic bands, in r²SCAN at 420 eV, in 96 sites with one mean-value k-point. The search then went on from its low forms and hops in 300 sites with the Γ point. In all it took 161 relaxations and 155 bands in r²SCAN. r²SCAN's barrier is from single points on the deciding structures, at 520 eV with one mean-value k-point. HSE06's adds to each of those the change from r²SCAN to HSE06 in the 96-site cell, where both relaxed the forms and the bands. HSE06 had no search of its own. The barrier has no spin polarisation. Single points at 420 eV, with the searches' k-points, then tested the lowest form and the highest saddle against r²SCAN's triplet and, if that lay under 2.5 eV above, against a start with opposite spins. Warnings about magnetism can come from those. A charged cell has a uniform background, and no correction, which would nearly cancel in a barrier. There is no zero-point, thermal, spin–orbit or added dispersion term.", "known_errors": "Against measured barriers of interstitials, r²SCAN missed 13 in covalent semiconductors, mostly silicon, by 0.11 eV on average (at worst 0.75 too low); 5 of H, Li and He in TiO₂, SnO₂ and In₂O₃ by 0.42 eV on average (at worst 1.15 too low); and 10 loosely measured ones, most in nitrides, by 0.43 eV on average (at worst 1.15 too low). HSE06 did about as well. None was of a halogen or in HfO₂, ZrO₂ or Al₂O₃, and a measured barrier can include trapping or be along a harder direction. The search can miss a lower form or path. A second one, with other random starts and twice the effort, moved 3 of 97 barriers by over 0.1 eV. VASP, on the same structures, came within 0.02 eV of 18 r²SCAN barriers of closed-shell defects in hosts with a gap, on average, and 0.11 at worst.", "doubts": ["Some of these results are doubtful; see the notes after them."], "migration_barrier_eV": {"r2SCAN": 2.61, "HSE06": 2.66}, "r2SCAN_barrier_is_for_travel": "within the (0 0 1) plane", "directions": {"about": "These are r²SCAN's as relaxed, and those by extent count from form A. Directions and planes are in the conventional cell, and stand for their equivalents, which together may span more dimensions than one path does. All but the lowest had a lighter search, and so are upper bounds.", "r2SCAN_barriers_by_extent_of_travel_eV": {"within the (0 0 1) plane": 2.62, "in all three dimensions": 2.94}}, "path": {"about": "Structures and energies here are r²SCAN's as relaxed, before the final single points, and energies count from form A. A letter stands for all of a form's copies by symmetry, and a hop may be taken either way. Up to five of the lowest forms are listed, with those on the path. Other atoms than those named may lie well off their sites.", "forms": {"A": {"r2SCAN_energy_eV": 0.0, "is": "Sn on a site of Al, with a displaced Al atom 2.9 Å from it. Nearest to the guest are 4 N at 2.00 to 2.08 Å."}, "B": {"r2SCAN_energy_eV": 0.21, "is": "Sn on a site of Al, with a displaced Al atom 2.7 Å from it. Nearest to the guest are 4 N at 1.99 to 2.10 Å."}, "C": {"r2SCAN_energy_eV": 0.32, "is": "Sn on a site of Al, with a displaced Al atom 2.7 Å from it. Nearest to the guest are 4 N at 1.98 to 2.10 Å."}, "D": {"r2SCAN_energy_eV": 0.68, "is": "Sn 0.3 Å from a site of Al, with a displaced Al atom 2.6 Å from it. Nearest to the guest are 4 N at 1.95 to 2.12 Å."}, "E": {"r2SCAN_energy_eV": 0.86, "is": "Sn 0.4 Å from a site of Al, with a displaced Al atom 2.5 Å from it. Nearest to the guest are 4 N at 1.94 to 2.22 Å."}, "F": {"r2SCAN_energy_eV": 1.66, "is": "Sn between the sites. Nearest to the guest are 6 N at 2.04 to 2.42 Å and 1 Al at 2.53 Å."}, "G": {"r2SCAN_energy_eV": 1.93, "is": "Sn between the sites. Nearest to the guest are 5 N at 1.97 to 2.18 Å."}}, "hops": [{"hop": 1, "between": ["B", "A"], "largest_moves": "Al by 0.8 Å and Al by 0.7 Å", "r2SCAN_energies_along_it_eV": [0.21, 0.34, 0.32, 0.16, 0.0]}, {"hop": 2, "between": ["G", "B"], "largest_moves": "Al by 1.8 Å and Sn by 1.5 Å", "r2SCAN_energies_along_it_eV": [1.93, 2.07, 2.41, 2.62, 2.29, 1.47, 0.49, 0.21], "is_the_highest": true}, {"hop": 3, "between": ["F", "G"], "largest_moves": "Al by 0.8 Å", "r2SCAN_energies_along_it_eV": [1.66, 1.73, 1.89, 1.98, 1.93]}], "a_sequence_of_hops_that_repeats": [1, 2, 3, 3, 2, 1], "at_the_highest_saddle": "Nearest to the guest are 3 N at 1.96 to 2.10 Å and 1 N at 2.31 Å."}, "r2SCAN_as_relaxed_by_sites_in_the_supercell_eV": {"96": 3.01, "300": 2.62, "96, for the larger cell's form and saddle": 2.52}, "structures": {"about": "The cells are the host's r²SCAN ones. The atoms are those within 4.5 Å of the guest, in Å from it, as r²SCAN relaxed them. The saddle needn't lie beside the lowest form.", "space_group": "P6_3mc (186)", "conventional_cell_ang": [[3.107, 0.0, 0.0], [-1.553, 2.69, 0.0], [0.0, 0.0, 4.978]], "supercell_ang": [[0.0, 0.0, 14.935], [15.533, 0.0, 0.0], [-7.767, 13.452, 0.0]], "lowest_form": ["Sn 0.00 0.00 0.00", "N -1.61 0.93 -0.73", "N 0.08 -0.05 2.01", "N 0.23 -1.89 -0.82", "N 1.76 0.74 -0.82", "Al 1.97 -1.14 -1.73", "Al -1.53 0.89 2.50", "Al -3.11 -0.05 -0.07", "Al -1.52 2.72 -0.07", "N 0.09 -0.05 -3.14", "Al 1.67 0.88 2.53", "Al 0.07 -1.89 2.53", "Al -1.49 -2.79 -0.09", "Al 1.67 2.69 -0.09", "Al -1.54 0.89 -2.64", "Al 1.68 -2.88 0.10", "Al 3.33 -0.01 0.10", "Al -0.09 -1.90 -2.78", "Al 1.59 1.03 -2.78", "N -3.02 -0.04 1.81", "N -1.47 2.63 1.81", "N -1.44 -2.72 1.79", "N 1.64 2.60 1.79", "N -2.99 -1.83 -0.68", "N 0.09 3.51 -0.68", "N 3.13 -1.80 -0.51", "N 1.62 -2.75 1.92", "N 3.19 -0.03 1.92", "Al -3.03 -1.84 2.41", "Al 0.08 3.54 2.41", "N -3.05 -0.05 -3.18", "N -1.48 2.66 -3.18", "N 3.10 -0.11 -3.14", "N 1.65 -2.63 -3.14", "Al -3.08 -1.84 -2.59", "Al 0.05 3.59 -2.59", "Al 3.20 -1.85 2.48"], "highest_saddle": ["Sn 0.00 0.00 0.00", "N -0.09 1.08 1.63", "N 1.52 0.09 -1.36", "N -1.70 0.13 -1.22", "N 1.38 -1.48 1.12", "N -1.60 -1.50 1.14", "Al 1.60 -1.78 -0.85", "Al -0.80 1.43 -2.02", "Al -1.78 -1.75 -0.80", "Al 1.60 0.25 2.07", "Al -1.79 0.23 2.03", "N -0.11 -2.46 -1.32", "Al -0.11 -2.51 1.83", "Al 3.03 1.11 -0.70", "N -0.14 2.99 -1.47", "N 3.00 1.11 1.21", "Al -0.10 2.96 1.86", "Al -3.29 1.09 -0.63", "Al 1.50 0.17 -3.27", "N -3.22 1.11 1.25", "N -0.15 1.16 -3.74", "Al -0.10 -2.51 -3.25", "Al 1.45 3.78 -0.74", "N 1.49 0.21 3.87", "N 1.43 3.78 1.17", "N -1.69 0.20 3.85", "Al -1.66 3.84 -0.70", "N 3.11 -2.57 -1.36", "N -1.65 3.78 1.19", "Al 3.03 -2.48 1.77", "N 2.99 2.88 -1.31", "N 1.45 -1.60 -3.80", "N -3.29 -2.54 -1.35", "Al -0.10 -4.32 -0.72", "Al -1.75 0.11 -4.03", "N -0.10 -4.26 1.18", "Al -3.23 -2.48 1.78", "N -3.15 2.84 -1.33", "N -0.10 -2.46 3.70"]}, "notes_on_the_results": {"doubts": ["r²SCAN's barrier changed by -0.40 eV from the smaller supercell to the larger, so it may not be converged in the cell's size.", "In r²SCAN a form with the displaced host atom further from the guest, or the host further rearranged, lies up to 0.5 eV below the lowest compact form. It isn't the zero here, so the barrier may be too low by that much, or the defect may break up before it travels."]}, "warnings_in_any_run_including_those_set_aside": {"cutoff_below_recommended": "The cutoff of 420 eV is below the recommended 500 eV.", "neb_end_point": "The last end point is at least 0.095 eV higher than another geometry on the same side of the energy maximum, so the barrier from this end point is underestimated."}, "run_times": ["a first look at one charge, with several r²SCAN relaxations side by side, in our DFT code (97 atoms): 104 s on 16 vCPUs (AMD EPYC).", "a stretch of the search, which is many r²SCAN relaxations and elastic bands, in our DFT code, 4 runs (97 to 301 atoms): 1,565 to 6,480 s each on 16 vCPUs (AMD EPYC).", "r²SCAN single point, in our DFT code, 2 runs (97 atoms): 13 s each on 16 vCPUs (AMD EPYC).", "r²SCAN single point, at the higher cutoff and on the finer mesh, in our DFT code, 2 runs (301 atoms): 40 to 52 s each on 16 vCPUs (AMD EPYC).", "relaxations in r²SCAN and then in HSE06, in our DFT code (97 atoms): 49 s on 16 vCPUs (AMD EPYC).", "elastic bands in r²SCAN and then in HSE06, with their ends' relaxations, in our DFT code (97 atoms): 182 s on 16 vCPUs (AMD EPYC).", "HSE06 single point, in our DFT code (97 atoms): 40 s on 16 vCPUs (AMD EPYC).", "r²SCAN single points that test a closed shell against spin-polarised states, in our DFT code, 3 runs (97 to 301 atoms): 31 to 119 s each on 16 vCPUs (AMD EPYC)."]}